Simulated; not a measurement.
{"title": "Diffusion of Ca through TiSi, by Si vacancies", "series": ["Ca in silicides, on a non-metal's site", "Guests in TiSi, on the Si site"], "method": "Plane-wave PAW DFT in our DFT code, in a neutral periodic cell of the ideal crystal, of fixed size, at 0 K, with no zero-point energy or spin–orbit coupling. The learned potential PET-MAD-S 1.6 proposed starting structures, and gives none of the values. r²SCAN relaxed them with quicker settings: a 2×2×2 k-mesh, a smearing of 0.2 eV, coarser grids, larger cores for a host's late metals, and plane waves that fade out around 390 eV. r²SCAN's energies are single points at those structures, on a 6×6×5 mesh (interpolated from a coarser one) with that cutoff at 390 eV and a search for lower electronic and magnetic states, and are extrapolated from a smearing of 0.1 eV to none. PBEsol, RPBE and optB86b-vdW gave single points on the coarse mesh, with spin only where r²SCAN has moments and with those structures stretched to each one's own lattice, and take r²SCAN's correction for the mesh.", "search": "The potential found 20 forms and tried 80 paths between them. r²SCAN then made 20 relaxations, screened the saddles that could matter by single points, and made 8 climbing-image elastic bands, from bent starts. No saddle's vibrations were calculated. The search allows one vacancy, within 5.0 Å of the guest, and at most one host atom on a wrong site, so it leaves out clusters of vacancies. This is diffusion through the perfect lattice, while in a real film grain boundaries are often much faster.", "definitions": "The migration barrier is the highest saddle of the lowest path found on which the guest can travel without end, over the defect's lowest form. The pair has to travel as a whole, so the vacancy must also get round the guest, or leave it and come back. A binding energy is positive where the two attract. The activation energies are the highest saddle over the lone guest on its site, with and without the cost of making the vacancy, and hold at low temperature while few guests are paired. But where a vacancy costs less than the binding energy, most guests on these sites are paired in equilibrium, so the one with equilibrium vacancies counts from the pair, and equals the migration barrier. Clusters aren't allowed for. A guest that prefers another sort of site has to pay that difference too. A removed host atom goes to a reservoir at either of two limits. Each is where the host meets that pure element (hexagonal close-packed Ti; diamond-cubic Si) or, if that comes first, where the other element's vacancies cost nothing. Each method has its own limits, which are named as in r²SCAN. These are outer bounds, which ignore antisites, the host's other compounds and any that the guest would form. A relaxation volume is by how much the defect would swell the crystal at a fixed shape (which the bulk modulus also assumes), and directions are on the conventional cell's three axes.", "known_errors": "Against measurements, the main method's activation energies with equilibrium vacancies, taken at a pure element's chemical potential or midway between the two and not at these records' narrower limits, were 51% off on average (2.25 eV, and at worst 101% too high, for Mo in MoSi₂) for 10 cases in TiC, ZrC, NbC, NiAl, MoSi₂, TiSi₂, CoSi₂ and TiN, and 9 were too high. That misses our mark for the values. The other functionals erred alike. The cell's size and the search's limits explain a part. The rest, which wasn't tested, is probably that real samples are off stoichiometry, and diffuse by clusters of defects or along boundaries. So diffusion in a real film may be many decades faster. The barrier wasn't checked apart from the other terms. In tests, a final mesh 1.6 times as dense moved 9 barriers by 0.01 eV on average (0.4% of their size, and 0.03 eV at most), and 21 vacancies' formation energies by 0.03 eV on average (1.4% of their size, and 0.13 eV at most). Cells of twice the size moved 14 barriers by 0.09 eV on average (3.0% of their size, and 0.39 eV at most), and 12 vacancies' formation energies by 0.07 eV on average (2.3% of their size, and 0.29 eV at most). VASP in our DFT code's place moved 7 barriers by 0.01 eV on average (0.3% of their size, and 0.02 eV at most), and 4 vacancies' formation energies by 0.01 eV on average (0.3% of their size, and 0.02 eV at most). The search can miss a lower path or form. Of 53 routes that a test searched again, twice as hard and with other potentials, 4 ended with a saddle or a resting form over 0.1 eV lower, and 2 with one that much higher, by up to 23% of the barrier. Binding energies are less sure in proportion. The denser mesh moved 7 of them by 0.03 eV on average (9% of their size, and 0.06 eV at most), and the larger cells moved 10 by 0.04 eV (10%, and 0.14 eV at most).", "doubts": ["Some of these results are doubtful; see the notes after them."], "host": {"name": "TiSi", "structure": "FeB type", "space_group": "Pnma (62)", "r²SCAN lattice constants, Å": [6.507, 3.631, 4.99], "r²SCAN bulk modulus, GPa": 155, "supercell": "96 sites, at least 11.91 Å from their images", "formation energy, eV per atom": {"r²SCAN": -0.81, "PBEsol": -0.85, "RPBE": -0.74, "optB86b-vdW": -0.77}, "r²SCAN mean Bader charges, e": {"Ti": 1.26, "Si": -1.26}, "r²SCAN chemical potentials, in eV from the pure elements'": {"Ti-rich": {"Ti": 0.0, "Si": -1.61}, "Si-rich": {"Ti": -1.61, "Si": 0.0}}}, "values": {"migration barrier, eV": {"r²SCAN": 2.9, "PBEsol": 2.85, "RPBE": 2.8, "optB86b-vdW": 2.88}, "vacancy's formation energy, eV": {"against pure Si": {"r²SCAN": 2.82, "PBEsol": 3.01, "RPBE": 2.55, "optB86b-vdW": 2.8}, "Ti-rich": {"r²SCAN": 1.21, "PBEsol": 1.3, "RPBE": 1.07, "optB86b-vdW": 1.25}, "Si-rich": {"r²SCAN": 2.82, "PBEsol": 3.01, "RPBE": 2.55, "optB86b-vdW": 2.8}}, "activation energy with equilibrium vacancies, eV": {"Ti-rich": {"r²SCAN": 2.9, "PBEsol": 2.85, "RPBE": 2.8, "optB86b-vdW": 2.88}, "Si-rich": {"r²SCAN": 3.93, "PBEsol": 4.15, "RPBE": 3.67, "optB86b-vdW": 3.93}}, "binding energy of the lowest pair, eV": {"r²SCAN": 1.79, "PBEsol": 1.71, "RPBE": 1.68, "optB86b-vdW": 1.75}, "activation energy at a fixed concentration of vacancies, eV": {"r²SCAN": 1.11, "PBEsol": 1.14, "RPBE": 1.12, "optB86b-vdW": 1.13}, "r²SCAN binding energy of a pair 4.99 Å apart, partly with the quicker settings, eV": -0.03, "the path's highest hop that moves the guest": {"in which": "the guest moves 3.14 Å", "its top over the lowest pair, eV": {"r²SCAN": 2.9, "PBEsol": 2.85, "RPBE": 2.8, "optB86b-vdW": 2.88}}, "directions": "That barrier is for travel along [0 1 0] or any equivalent. A vacancy that goes further than 5.0 Å from the guest wasn't tried, and might open more directions at that barrier.", "migration barrier within the (1 0 0) plane or any equivalent (an upper bound), eV": {"r²SCAN": 3.98, "PBEsol": 3.8, "RPBE": 3.55, "optB86b-vdW": 3.7}, "migration barrier in all three dimensions (an upper bound), eV": {"r²SCAN": 4.68, "PBEsol": 4.61, "RPBE": 4.24, "optB86b-vdW": 4.47}, "agreement": "r²SCAN, PBEsol, RPBE and optB86b-vdW put the migration barrier from 2.80 to 2.90 eV, a spread of 3% of r²SCAN's value."}, "rates": {"about": "Each is log₁₀ of a rate in s⁻¹, as ν exp(−E/kT) with that functional's energy. ν is 3.9 THz, the frequency in a sine-shaped well of the limiting hop's r²SCAN height, length and mass. That leaves out the entropy and the number of equivalent hops, which can add two or more decades, and an error of 0.1 eV is 0.75 decades at 400 °C.", "one pair's passages over the highest saddle": {"100 °C": {"r²SCAN": -26.5, "PBEsol": -25.9, "RPBE": -25.2, "optB86b-vdW": -26.4}, "400 °C": {"r²SCAN": -9.1, "PBEsol": -8.8, "RPBE": -8.4, "optB86b-vdW": -9.0}, "800 °C": {"r²SCAN": -1.0, "PBEsol": -0.8, "RPBE": -0.6, "optB86b-vdW": -1.0}}}, "the lowest form, in r²SCAN": {"form": "The guest lies off the sites, 1.3 Å from the nearest. Empty or shared sites: Si (1.3 Å from the guest), Ti (1.3 Å from the guest). An atom of Ti (2.9 Å from the guest) stands on a site of Si.", "guest's nearest atoms' distances, Å": {"Ti": [2.68, 2.83, 2.89, 2.91, 3.01], "Si": [2.92, 3.01, 3.05, 3.06, 3.13, 3.26, 3.47]}, "guest's Bader charge, e": 1.13, "guest's Bader volume, Å³": 12.7, "guest's moment, μB": 0.02, "relaxation volume, Å³": 8.6, "atoms around the guest (x y z from it, Å)": "Ti -1.89 -1.89 0.14; Ti -1.83 2.16 0.12; Ti 1.69 -1.83 1.47; Ti 1.96 1.68 -1.34; Si -0.84 -1.67 -2.24; Ti 1.67 2.03 1.47; Si 2.99 0.14 0.33; Si -0.74 1.95 -2.22; Si 2.35 -1.59 -1.15; Si -0.78 -1.59 2.58; Si -0.78 1.85 2.56; Si -3.46 0.15 0.20"}, "the highest saddle, in r²SCAN": {"on a hop in which": "the guest moves 3.14 Å", "guest's nearest atoms' distances, Å": {"Ti": [2.31, 2.31]}, "guest's Bader charge, e": 0.96, "guest's Bader volume, Å³": 13.5, "guest's moment, μB": 0.0, "relaxation volume, Å³": 14.1, "atoms around the guest (x y z from it, Å)": "Ti 1.65 -1.22 -1.07; Ti -1.65 1.21 1.07; Ti 2.25 0.97 1.92; Ti -2.25 -0.97 -1.92; Ti 1.21 2.82 -0.62; Ti -1.22 -2.82 0.62; Si 2.96 0.93 -0.71; Si -2.96 -0.93 0.71; Si 0.30 2.68 1.77; Si -0.30 -2.69 -1.77; Si -0.21 0.83 3.16; Si 0.21 -0.83 -3.16"}, "path": {"about": "Energies here are r²SCAN's with the quicker settings, over form A, which is the lowest with the final ones. These hops can be repeated without end, and each round advances the guest by 1.82 Å along [0 1 0] on average.", "forms": {"A": {"energy, eV": 0.0, "form": "The guest lies off the sites, 1.3 Å from the nearest. Empty or shared sites: Si (1.3 Å from the guest), Ti (1.3 Å from the guest). An atom of Ti (2.9 Å from the guest) stands on a site of Si."}, "B": {"energy, eV": 0.52, "form": "The guest lies off the sites, 1.19 Å from the nearest. Empty or shared sites: Ti (1.2 Å from the guest), Si (1.4 Å from the guest), Si (3.7 Å from the guest). An atom of Ti (3.2 Å from the guest) lies off the sites, 2.39 Å from an atom of Ti."}, "C": {"energy, eV": 1.61, "form": "The guest is on a site of Si, 0.59 Å from its centre. Empty site: Si (3.6 Å from the guest)."}}, "hops": [{"from": "B", "to": "C", "in which": "an atom of Si moves 2.4 Å and an atom of Ti moves 1.68 Å", "top, eV": 2.55}, {"from": "C", "to": "C", "in which": "the guest moves 3.14 Å", "top, eV": 2.88}, {"from": "C", "to": "B", "in which": "an atom of Si moves 2.4 Å and an atom of Ti moves 1.68 Å", "top, eV": 2.55}]}, "notes_on_the_results": {"doubts": ["The host's atoms are arranged otherwise in the lowest pair than round the lone vacancy. The other methods take r²SCAN's choice for each, which may itself make their binding energies differ."]}, "run_times": ["r²SCAN relaxation of the perfect supercell, in our DFT code (96 atoms): 67 s on 16 vCPUs (AMD EPYC).", "r²SCAN single points at the full cutoff, on the fine mesh with a search for lower electronic states, and on the coarse mesh, in our DFT code, 8 runs (95 to 96 atoms): 22 to 48 s each on one H100.", "single points in PBEsol, RPBE, optB86b-vdW, in our DFT code, 4 runs (95 to 96 atoms): 10 to 61 s each on one H100.", "relaxations of a reference crystal or molecule in each functional, in our DFT code, 8 runs (2 to 8 atoms): 5 to 53 s each on 8 vCPUs (AMD EPYC, Intel Xeon 6975P-C).", "a search for forms and paths with the learned potential PET-MAD-S 1.6, which only proposes structures (95 atoms): 1,124 s on 8 vCPUs (AMD EPYC).", "a stretch of the search for the lowest path, which is many r²SCAN relaxations and elastic bands, in our DFT code (95 atoms): 167 s on one H100.", "a search for single sites' forms with the learned potential PET-MAD-S 1.6, which only proposes structures, 2 runs (95 to 96 atoms): 65 to 282 s each on 4 vCPUs (AMD EPYC, Intel Xeon).", "r²SCAN relaxations of one site, in our DFT code, 2 runs (95 to 96 atoms): 70 to 71 s each on 8 vCPUs (AMD EPYC, AMD EPYC 9755)."]}